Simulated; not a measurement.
{"formula": "CaNiO3", "space_group": "I4/mcm", "property": "Bader charges", "method": {"name": "r²SCAN+U (U = 2.4 eV on Ni), with Bader's analysis of the density", "program": "our DFT code", "known_error": "In our tests on over 100 crystals, our DFT code's and VASP's mean charges of an element differed by 0.01 e in the median, and by about 0.3 e at most, in perchlorates, where our DFT code's match a calculation with all the electrons."}, "notes": ["Sites are numbered by element in the order of the structure's list, and are given only where an element's atoms differ by 0.05 e or more.", "A Bader charge is not an oxidation state: in a salt it's usually smaller, and in an alloy it also counts how the atoms share the space.", "Our own script averages the atoms' charges, and gives any maximum of the density on a bond between two like atoms of a non-metal or metalloid to those atoms.", "Electrons between the atoms, as in an electride, count as an atom's unless the density has a maximum there.", "The remaining notes are on the crystal's structure and ground state.", "r²SCAN+U can choose the wrong magnetic order, or give one to a crystal that really has none."], "caution": "The crystal's structure or ground state is in some doubt; see the notes after the results.", "values": {"mean_charges_e": {"Ca": 1.61, "Ni": 1.49, "O": -1.03}, "charges_of_unlike_sites_e": {"O1": -1.17, "O2": -0.96}, "mean_basin_volumes_Å3": {"Ca": 11.0, "Ni": 7.2, "O": 11.3}}, "structure": {"cell": {"a": 5.089, "c": 8.03}, "sites": [["Ca", "4b", 0, 0.5, 0.25], ["Ni", "4c", 0, 0, 0], ["O", "4a", 0, 0, 0.25], ["O", "8h", 0.1721, 0.6721, 0]], "relaxed_in": "r²SCAN+U (U = 2.4 eV on Ni)", "starting_structure": "a calculated one from the Alexandria database"}, "ground_state": {"method": "r²SCAN+U", "program": "our DFT code", "energy_above_hull_meV_per_atom": 113, "magnetic_order": "ferrimagnetic"}, "notes_on_the_results": {"notes": ["The remaining notes are on the crystal's structure and ground state.", "Another structure of this formula, one from our own calculations in space group P6_322, lies 102 meV per atom below the crystal.", "The crystal comes out as a metal with its U, which suits insulators: a U favours moments, and an order of charges or orbitals that would open a gap can be missed."]}, "run_times": {"this_property": ["Our DFT code, r²SCAN+U single point with Bader charges (10 atoms, 800 k-points, spin-polarised): 1.7 min on 4 vCPUs (Intel Xeon)."]}}